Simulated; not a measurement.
{"formula": "ScRuIrIn", "space_group": "Pmmm", "property": "orbital make-up of the electronic states", "method": {"name": "r²SCAN, with Löwdin's projections of the states", "program": "our DFT code", "known_error": "In our tests on 61 crystals, our DFT code and VASP agreed within 0.05 eV on a centre and 1 point on a share nine times in ten, but another choice of orbitals often changes a share by 10 to 60% of itself, and typically moves a centre by 0.1 eV, or by 0.3 for an early metal's d and 0.7 for a metal's p."}, "notes": ["Our DFT code projects the states on free atoms' orbitals, made orthogonal by Löwdin's method, and our own script averages over energy, so counts and shares are approximate.", "A shell's centre is the mean energy of the middle 80% of its filled states, over all its element's atoms, and its marks are the means around their 10% and 90% points. Its count includes its share of the bonds, so a formally empty shell has one too.", "Energies are from the Fermi level, and states are counted down to −12 eV, or −17 for Sc 3d, In 5s and In 5p. A shell may have gaps between its marks, so its centre is a mean and needn't be a level. Weight in a distant band can pull a mark far out, and the centre too.", "Densities of states are of both spins, and are converged to about 5%, except beside narrow peaks and in dips. Those at the Fermi level are averaged over about 0.1 eV, so beside a steep edge they take in its tail.", "The rest of the states lies in shells that aren't named, such as most elements' outer s, or in no orbital, as between the atoms. Most metals' empty p shells aren't projected on, so their neighbours' counts and shares take in part of that weight.", "The d shell of Sc is wide enough to take in part of the neighbours' states, so its weight in the filled states and at the Fermi level can be too high.", "These states are calculated without spin–orbit coupling, which would split In 5p and Ir 5d."], "values": {"filled_shells": {"Sc 3d": {"electrons_per_atom": 1.8, "centre_eV": -2.4, "lower_mark_eV": -4.7, "upper_mark_eV": -0.7}, "Ru 4d": {"electrons_per_atom": 7.5, "centre_eV": -1.62, "lower_mark_eV": -3.6, "upper_mark_eV": -0.5}, "Ir 5d": {"electrons_per_atom": 8.1, "centre_eV": -2.51, "lower_mark_eV": -4.0, "upper_mark_eV": -0.8}, "In 5s": {"electrons_per_atom": 1.0, "centre_eV": -6.63, "lower_mark_eV": -8.3, "upper_mark_eV": -3.5}, "In 5p": {"electrons_per_atom": 2.2, "centre_eV": -3.32, "lower_mark_eV": -6.2, "upper_mark_eV": -0.9}}, "states_at_the_fermi_level_per_eV_per_atom": 0.43, "mean_states_per_eV_per_atom_in_ranges_from_the_fermi_level": {"−1.5 to 0 eV": 1.16, "−0.3 to 0 eV": 0.59, "0 to 0.3 eV": 0.4, "0 to 1.5 eV": 0.26}, "shares_at_the_fermi_level_percent": {"Ru 4d": 35, "Ir 5d": 27, "Sc 3d": 13, "In 5p": 11, "In 5s": 1, "the rest": 13}, "states_at_the_fermi_level_per_eV_per_atom_of_its_element": {"Sc 3d": 0.23, "Ru 4d": 0.61, "Ir 5d": 0.47, "In 5s": 0.018, "In 5p": 0.18}}, "structure": {"cell": {"a": 3.281, "b": 4.475, "c": 4.469}, "sites": [["Sc", "1a", 0, 0, 0], ["Ru", "1d", 0.5, 0, 0.5], ["Ir", "1f", 0.5, 0.5, 0], ["In", "1g", 0, 0.5, 0.5]], "relaxed_in": "r²SCAN", "starting_structure": "a calculated one from the Alexandria database"}, "ground_state": {"method": "r²SCAN", "program": "our DFT code", "energy_above_hull_meV_per_atom": 77, "magnetic_order": "none"}, "notes_on_the_results": {"notes": ["Within 1.5 eV of the Fermi level the density of states, per eV and atom and averaged over about 0.1 eV, is highest (1.53) at −1.00 eV. Within 1.5 eV of the Fermi level it is lowest (0.098) at +0.95 eV."]}, "run_times": {"this_property": ["Our DFT code, r²SCAN single point with density of states (4 atoms, 704 k-points, 4,500-point k-mesh for the density of states): 50 s on 4 vCPUs (Intel Xeon)."]}}